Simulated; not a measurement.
{"formula": "HoScS3", "space_group": "Pnma", "property": "electronic permittivity and Born charges", "method": {"name": "HSE06 perturbation theory, with the ions held, on the structure from r²SCAN", "program": "our DFT code", "known_error": "In our tests of HSE06 on 19 crystals without moments, the electronic permittivity was typically 2% from the measured one, and at worst 35% too low, but no tested crystal had 4f in the core."}, "notes": ["The indices and the reflectance, at normal incidence, hold well below the gap and above the vibrations, and the polarisability is by Clausius and Mossotti's relation. A single permittivity is a mean over directions, and the single index and the reflectance follow from the mean electronic permittivity. The principal indices are listed lowest first, and the birefringence is their spread.", "Tensors have x along a and y in the plane of a and b, and a Born tensor is that of the atom at its site's listed position, with a row for each direction of the field. An element's sites are numbered in the structure's order.", "The structure's stability wasn't tested in HSE06.", "The remaining notes are on the crystal's structure and ground state.", "Ho is calculated as trivalent, with its 4f electrons held in the core, so their moment and levels are left out. Its PAW file is pslibrary's, regenerated with an added f projector that was set by agreement with VASP.", "The gap in r²SCAN is usually too narrow, but the 4f levels that are left out, above all Pr's and Tb's, can really lie inside a wide gap, and make the real one narrower still."], "caution": "Some of these results are doubtful; see the notes after them.", "values": {"electronic_permittivity": 6.72, "refractive_index": 2.59, "principal_refractive_indices": [2.565, 2.575, 2.638], "birefringence": 0.073, "reflectance_below_the_gap": 0.197, "electronic_polarisability_Å3_per_formula_unit": 16.5, "electronic_permittivity_tensor": [[6.96, 0, 0], [0, 6.63, 0], [0, 0, 6.58]], "born_charges_e": [{"site": "Ho", "mean": 3.94, "tensor": [[4.38, 0, -0.01], [0, 3.53, 0], [0.15, 0, 3.92]]}, {"site": "Sc", "mean": 4.04, "tensor": [[4.29, -0.14, -0.06], [-0.08, 3.95, -0.08], [0.46, 0.42, 3.87]]}, {"site": "S1", "mean": -2.67, "tensor": [[-2.18, 0, -0.76], [0, -3.25, 0], [-0.55, 0, -2.59]]}, {"site": "S2", "mean": -2.65, "tensor": [[-3.24, 0.22, 0.57], [0.21, -2.11, -0.14], [0.47, -0.16, -2.6]]}]}, "structure": {"cell": {"a": 6.975, "b": 9.511, "c": 6.353}, "sites": [["Ho", "4c", 0.1008, 0.25, 0.4585], ["Sc", "4a", 0, 0, 0], ["S", "4c", 0.4504, 0.25, 0.6467], ["S", "8d", 0.1843, 0.5722, 0.6761]], "relaxed_in": "r²SCAN", "starting_structure": "a calculated one from the Materials Project"}, "ground_state": {"method": "r²SCAN", "program": "our DFT code", "energy_above_hull_meV_per_atom": 9, "magnetic_order_without_4f_moments": "none"}, "notes_on_the_results": {"notes": ["The field's k-mesh was a little too coarse. So HSE06's response is corrected by two thirds of the change that r²SCAN shows from that mesh to a converged one, since HSE06's electronic permittivity changed by about that share in our tests. Uncorrected, the mean electronic permittivity is 6.65.", "The remaining notes are on the crystal's structure and ground state.", "The crystal's relaxation began in space group Pna2_1 with 20 atoms in the primitive cell, and ended within 0.03 Å of the higher symmetry of space group Pnma."]}, "run_times": {"this_property": ["Our DFT code, HSE06 single point (20 atoms, 18 k-points): 98 s on 16 vCPUs (AMD EPYC).", "Our DFT code, HSE06 DFPT permittivity and Born charges with their ground state (20 atoms, 18 k-points): 11 min on 32 vCPUs (AMD EPYC).", "Our DFT code, r²SCAN DFPT permittivity and Born charges with their ground state, 2 runs (20 atoms): 74 s (18 k-points) and 3.8 min (36 k-points, 384-point k-mesh for the field's response in a reduced basis) on 16 vCPUs.", "Together these used 7.8 vCPU-hours."]}}